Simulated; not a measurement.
{"step": "CH3C(O)2CHC(CH)O* → CH3C(O)2CC(CH)O* + H*", "face": "Ru(10-15)", "about": "Part of a network of reactions for the thermal atomic layer deposition of Ru on itself. The slab was cut from the crystal at rev-vdW-DF2's lattice (a = 2.711, c = 4.276 Å), and is 7.2 Å thick, with its lowest 50% of atoms held. It has narrow (0001) terraces, between steps of both close-packed sorts. In rev-vdW-DF2's tests of this slab with Cl, CO and an adatom, a finer k-mesh than the energies' moved an energy of adsorption by up to 0.01 eV (0.6%), a wider cell (where the site was the same) by 0.01 eV (0.6%), and more held layers by 0.13 eV (7.0%), where the percentages are of those energies' mean size.", "method": "Plane-wave PAW DFT in our DFT code. rev-vdW-DF2 made the structures and vibrations, from starts that learned potentials proposed, and r²SCAN+rVV10, optB88-vdW and RPBE are single points on those structures. optB88-vdW is close kin to rev-vdW-DF2, so their agreement shows little, and RPBE has no dispersion, so it binds large fragments too weakly. A star marks what is adsorbed. Each fragment is alone in its cell on a clean face, where a film that grows is crowded and rough. Energies are electronic, with no zero-point energy unless they say so. The slab is Ru80, with its lowest 40 atoms held, in a cell of 1.35 nm² by 25 Å, with a dipole correction. Its k-mesh is 2×2 shifted for structures and 3×3 for energies, which are extrapolated from a Gaussian smearing of 0.2 eV. Each energy had a search for lower electronic states. rev-vdW-DF2's also tested for a magnet, and the other methods have spin only where it found one. Wavenumbers are with the slab held still, so by the reduced mass the stretch of a bond to one of its atoms is too low, by up to about half where that atom is much the lighter. Reactants and products are each at their lowest found, and apart, from runs that aren't among those timed here. Atoms count as bonded within 1.22 times the sum of their covalent radii plus 0.1 Å, and hollows of different stacking aren't told apart.", "search": "The learned potential PET-MAD began 18 scans and 40 guesses with the bonds half made, and refined the lowest, which it also tried at 24 other places. Another learned potential climbed from 32 copies of the lowest tops. DFT tried 2 of the lowest paths, and a lower one may exist. Moves between sites and conformers are taken to be faster than the step. One calculator jumped between all these structures, which is the likely cause of any warning on its trajectory's energy.", "known_errors": ["Against 15 barriers of small molecules on Ru, Rh, Ir and NiAl, derived from measurements (three are those of functionals that match molecular beams, one of them RPBE), the mean absolute error was 0.41 eV (46% of the mean size) in rev-vdW-DF2, 0.50 (55%) in r²SCAN+rVV10, 0.35 (39%) in optB88-vdW and 0.16 (18%) in RPBE. On average rev-vdW-DF2 put the 7 from the gas 0.56 eV (77%) too low, the 5 splittings on the surface 0.29 eV (31%) too low and the 3 recombinations 0.28 eV (22%) too high. In rev-vdW-DF2, 29 differences between them of over 0.2 eV (0.87 on average) were 58% off, and 86% had the right sign. So rev-vdW-DF2 missed our pass mark (0.2 eV and 25%, with differences under 50% off and 85% right in sign). RPBE met it. Trends between faces are barely tested. No measured case had a halogen, a precursor or a large ligand, or was on Mo or a silicide.", "A random 162 steps were searched again on PET-MAD alone, about three times as hard and from another seed. In rev-vdW-DF2 its top was over 0.1 eV lower (about 14% of a typical barrier) in 24, and that much higher in 11. Only 10 of the lower ones were converged saddles that lead to the products, and those were at most 0.5 eV lower.", "As a test of the program alone, VASP made r²SCAN+rVV10 single points on the same structures for 1099 steps of smaller fragments without spin. Its barriers differed from our DFT code's by a mean 0.004 eV (0.6% of their mean size), and by at most 0.03."], "outcome": "The top is a saddle that was converged on DFT's forces, with a negative curvature along its mode. DFT relaxations from its two sides gave the structures before and after it. Those could stop at 0.05 eV/Å, so either may be a shelf and no true minimum.", "top_above_the_reactants_eV": {"rev-vdW-DF2": 0.52, "r²SCAN+rVV10": 0.52, "optB88-vdW": 0.58, "RPBE": 0.71, "range": "0.19 eV, 33% of their mean size (0.06 eV without RPBE)"}, "reaction_energy_eV": {"rev-vdW-DF2": -0.3, "r²SCAN+rVV10": -0.36, "optB88-vdW": -0.25, "RPBE": -0.14, "range": "0.22 eV, 84% of their mean size (0.11 eV without RPBE)", "signs": "agree"}, "rates": {"about": "By transition-state theory, at kT/h over the highest in free energy of the top and the two sides, with no tunnelling, diffusion or count of equivalent paths. Where two fragments meet, a constant is per site, and is to be multiplied by both coverages. The adsorbate's atoms vibrate harmonically on a rigid slab, with imaginary modes and those under 50 cm⁻¹ raised to that, which understates the entropy of what is loosely bound.", "°C": [200, 300, 400], "forward": {"rev-vdW-DF2_zero_point_change_to_the_top_eV": -0.17, "rev-vdW-DF2_prefactor_over_the_top_at_300_°C_per_s": "7.7e+12", "log10_rate_constant_per_s": {"rev-vdW-DF2": [9.1, 9.8, 10.3], "r²SCAN+rVV10": [9.0, 9.8, 10.3], "optB88-vdW": [8.4, 9.2, 9.9], "RPBE": [7.0, 8.1, 8.9], "range": [2.1, 1.7, 1.4], "range_without_RPBE": [0.7, 0.6, 0.4]}}, "backward": {"rev-vdW-DF2_zero_point_change_to_the_top_eV": -0.02, "rev-vdW-DF2_prefactor_over_the_top_at_300_°C_per_s": "8.1e+12", "log10_rate_constant_per_s": {"rev-vdW-DF2": [4.4, 5.9, 7.0], "r²SCAN+rVV10": [3.6, 5.3, 6.5], "optB88-vdW": [4.2, 5.8, 6.9], "RPBE": [4.0, 5.6, 6.7], "range": [0.8, 0.6, 0.5], "range_without_RPBE": [0.8, 0.6, 0.5]}}}, "in_rev-vdW-DF2": {"apart": {"CH3C(O)2CHC(CH)O*": "C to 2 Ru; O to 2 Ru; C to 1 Ru; O to 1 Ru (×2)", "CH3C(O)2CC(CH)O*": "C to 2 Ru (×2); C to 1 Ru; O to 1 Ru (×2); O to 2 Ru", "H*": "H to 2 Ru"}, "along_the_path": {"before": {"eV_against_the_top_on_the_structures_mesh": -0.25, "parting_C5–H6_Å": 1.17, "bonded": "C to 2 Ru (×2); C to 1 Ru; O to 1 Ru (×2); H to 1 Ru; O to 2 Ru"}, "top": {"eV_against_the_top_on_the_structures_mesh": 0.0, "parting_C5–H6_Å": 1.59, "bonded": "C to 2 Ru (×2); C to 1 Ru; O to 1 Ru (×2); H to 1 Ru; O to 2 Ru"}, "after": {"eV_against_the_top_on_the_structures_mesh": -0.71, "parting_C5–H6_Å": 3.32, "bonded": "C to 2 Ru (×2); C to 1 Ru; O to 1 Ru (×2); H to 3 Ru; O to 2 Ru"}}, "at_the_top": {"bonds_to_the_slab_Å": {"C1–Ru(s)": [2.05, 2.12], "C3–Ru(s)": [2.52], "O4–Ru(s)": [2.09], "C5–Ru(s)": [2.12, 2.12], "H6–Ru(s)": [1.67], "O12–Ru(s)": [2.04, 2.12], "O13–Ru(s)": [2.0]}, "own_bonds_Å": {"C1–C3": 1.47, "C3–O4": 1.31, "C3–C5": 1.48, "C5–C7": 1.55, "C7–C8": 1.52, "C7–O12": 1.48, "C7–O13": 1.38}, "bader_charge_e": -1.88, "bader_charges_e": {"C1": -0.34, "C3": 0.64, "O4": -1.04, "C5": -0.27, "C7": 0.96, "C8": 0.03, "O12": -0.93, "O13": -0.98}, "work_function_eV": {"clean": 4.87, "with_it": 4.81}, "d_band_centre_of_the_bonded_atoms_when_clean_eV": -1.45, "largest_move_of_a_slab_atom_Å": 0.09, "wavenumbers_cm-1": "867i 130 184 207 230 264 279 293 321 329 376 410 431 470 493 531 580 620 639 650 687 734 847 901 932 1036 1085 1097 1120 1193 1236 1341 1423 1428 1798 2951 2953 3031 3038", "structure_Å": "C1 0.00 0.00 0.67; H2 -0.46 0.75 1.33; C3 -0.59 -1.33 0.85; O4 -1.84 -1.40 1.23; C5 0.23 -2.55 0.64; H6 1.55 -2.14 1.42; C7 -0.20 -3.89 1.31; C8 0.13 -3.95 2.79; H9 1.21 -3.85 2.96; H10 -0.40 -3.15 3.32; H11 -0.20 -4.92 3.18; O12 0.54 -4.97 0.64; O13 -1.54 -4.13 1.12; Ru(s) -0.46 0.18 -1.40; Ru(s) 1.84 0.39 -0.14; Ru(s) -2.56 -1.43 -0.73; Ru(s) -0.15 -2.53 -1.45; Ru(s) 2.19 -2.27 -0.12; Ru(s) 0.12 -5.24 -1.42; Ru(s) 2.43 -4.97 -0.15; Ru(s) -2.23 -4.14 -0.76"}}, "run_times": ["a search for a fragment's poses with the learned potential PET-MAD (93 atoms): 815 s on 16 vCPUs (Intel Xeon).", "a search for a step's saddles with the learned potential PET-MAD (93 atoms): 875 s on 16 vCPUs (Intel Xeon).", "rev-vdW-DF2 search for a saddle and its ends in our DFT code, with the learned potential PET-MAD choosing the steps (93 atoms): 2,803 s on 16 vCPUs (Intel Xeon).", "rev-vdW-DF2 relaxation of a slab in our DFT code (80 atoms): 45 s on 16 vCPUs (AMD EPYC).", "rev-vdW-DF2 single point on a slab in our DFT code, with a search for lower electronic states, 3 runs (80 to 93 atoms): 31 to 788 s each on 16 vCPUs (AMD EPYC).", "r²SCAN+rVV10 single point on a slab in our DFT code, with a search for lower electronic states, 2 runs (80 to 93 atoms): 170 to 275 s each on 16 vCPUs (AMD EPYC).", "optB88-vdW single point on a slab in our DFT code, with a search for lower electronic states, 2 runs (80 to 93 atoms): 45 to 84 s each on 16 vCPUs (AMD EPYC).", "RPBE single point on a slab in our DFT code, with a search for lower electronic states, 2 runs (80 to 93 atoms): 39 to 118 s each on 16 vCPUs (AMD EPYC, Intel Xeon).", "searches for saddles and their ends with a learned potential, and not DFT (93 atoms): 26 s on one shared H100.", "rev-vdW-DF2 force constants of an adsorbate by finite differences in our DFT code, 3 runs (93 atoms): 630 to 825 s each on 16 vCPUs (AMD EPYC, Intel Xeon)."]}